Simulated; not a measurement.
{"formula": "Cs2CdSn3Se8", "space_group": "P2_12_12_1", "property": "relaxed structure and ground state", "method": {"name": "BEEF-vdW", "program": "VASP 6.6.1", "in_general": "The crystal is relaxed with density functional theory in VASP, a plane-wave PAW code, using BEEF-vdW, a nonlocal van der Waals functional that was trained on molecules, solids and surfaces, with spin. DFT starts from a learned potential's guess (PET-MAD or PET-OMat) where that lies near the starting structure, and from the starting structure too where the guess goes far. A few collinear magnetic orders are tried wherever a moment survives, and the relaxation keeps the starting symmetry unless such an order lowers it. All this is at 0 K, for perfectly ordered crystals, without zero-point energy, spin–orbit coupling or a Hubbard U. VASP gives the energies, forces and stresses, and our own optimiser moves the atoms and the cell, with the stress corrected for the finite cutoff."}, "structure": {"cell": {"a": 8.201, "b": 13.654, "c": 19.083}, "sites": [["Cs", "4a", 0.2497, 0.1969, 0.1567], ["Cs", "4a", 0.2491, 0.8735, 0.052], ["Cd", "4a", 0.0174, 1.0012, 0.3489], ["Sn", "4a", 0.0114, 0.4761, 0.6518], ["Sn", "4a", 0.2347, 0.4369, 0.9826], ["Sn", "4a", 0.2349, 0.4483, 0.3205], ["Se", "4a", 0.0041, 0.1042, 0.9519], ["Se", "4a", 0.0083, 0.0961, 0.7399], ["Se", "4a", 0.0219, 0.8827, 0.2344], ["Se", "4a", 0.0286, 0.8802, 0.4625], ["Se", "4a", 0.2347, 0.6288, 0.1548], ["Se", "4a", 0.237, 0.6225, 0.9481], ["Se", "4a", 0.2376, 0.8658, 0.8515], ["Se", "4a", 0.2341, 0.6335, 0.356]], "relaxed_in": "BEEF-vdW", "starting_structure": "a measured one from the Crystallography Open Database", "before_relaxation": {"space_group": "P2_12_12_1", "cell": {"a": 7.934, "b": 12.734, "c": 18.539}, "sites": [["Cs", "4a", 0.2448, 0.1832, 0.1571], ["Cs", "4a", 0.2498, 0.8736, 0.0512], ["Cd", "4a", 0.0209, 0.9972, 0.3468], ["Sn", "4a", 0.01, 0.4796, 0.6529], ["Sn", "4a", 0.2336, 0.427, 0.9847], ["Sn", "4a", 0.2373, 0.4468, 0.3217], ["Se", "4a", 0.0069, 0.115, 0.9499], ["Se", "4a", 0.0128, 0.1049, 0.7381], ["Se", "4a", 0.0255, 0.8781, 0.2302], ["Se", "4a", 0.0344, 0.8698, 0.4599], ["Se", "4a", 0.2333, 0.6292, 0.1587], ["Se", "4a", 0.2357, 0.6217, 0.9516], ["Se", "4a", 0.2375, 0.8613, 0.8516], ["Se", "4a", 0.241, 0.6423, 0.3559]]}}, "values": {"volume_Å3_per_atom": 38.16, "density_g_per_cm3": 4.25, "formation_energy_eV_per_atom": -0.697, "band_gap_eV": 1.3, "least_direct_gap_eV": 1.3, "magnetic_order": "none"}, "measured": ["Measured at an unlisted temperature: a = 7.934 Å, b = 12.734 Å and c = 18.539 Å (Morris et al., Chemistry of Materials, 2013; COD 4001813). The relaxed volume is 14.1% larger. In the measured cell, the relaxed fractional coordinates put every atom within 0.18 Å of its measured place. One Cs atom's nearest Cs in the measured crystal lies at 4.40 Å, and in the relaxed one those two lie 4.85 Å apart. Either the calculation or the measurement may be at fault, since published coordinates are often much less sure than the cell."], "notes_on_the_results": {"notes": ["Relaxed Cs₂CdSn₃Se₈: space group P2_12_12_1, 56 atoms in the primitive cell, 38.16 Å³ per atom, 4.25 g/cm³", "Neighbours: Cs1 has 9 Se at 3.82 to 4.57 Å [1 more Se at 4.74 Å]. Cs2 has 9 Se at 3.83 to 4.20 Å. Cd has 4 Se at 2.70 to 2.73 Å [CdSe₄ tetrahedron, angles 98 to 116°]. Sn1, Sn2 and Sn3 have 4 Se at 2.52 to 2.64 Å [SnSe₄ tetrahedron, angles 97 to 118°]. Se1 and Se6 have 2 Sn at 2.60 to 2.64 Å (83 to 100° apart) and 3 Cs at 3.96 to 4.57 Å. Se2 and Se8 have 2 Sn at 2.59 to 2.64 Å (83 to 99° apart) and 2 Cs at 4.05 to 4.33 Å. Se3 and Se7 have 1 Sn at 2.52 to 2.54 Å, 1 Cd at 2.71 to 2.72 Å (Sn–Se–Cd 96 to 101°) and 2 Cs at 3.82 to 3.97 Å. Se4 has 1 Sn at 2.52 Å, 1 Cd at 2.73 Å (Sn–Se–Cd 97°) and 3 Cs (1 at 4.08, 1 at 4.19 and 1 at 4.26 Å). Se5 has 1 Sn at 2.53 Å, 1 Cd at 2.70 Å (Sn–Se–Cd 105°) and 1 Cs at 3.88 Å. The shortest Sn–Sn distance is 3.48 Å and Cd–Sn 3.91 Å.", "Formation energy: −0.697 eV per atom, from bcc Cs (space group Im-3m), hcp Cd (space group P6_3/mmc), grey Sn (space group Fd-3m) and trigonal Se (space group P3_121).", "Magnetism: no moments survive from a start with parallel spins.", "Band gap (BEEF-vdW): 1.30 eV, direct, at Γ. The valence bands are as high at a point near k = (0.4, 0.22, 0), to within 0.01 eV. Here k is in the reciprocal axes of the conventional cell."]}, "run_times": {"this_calculation": ["The learned potential PET-MAD, first guess at the structure, which DFT may not use (56 atoms): 19 s on 4 vCPUs (AMD EPYC).", "VASP, BEEF-vdW single point (56 atoms, 4 k-points, spin-polarised, light settings): 23 min on 32 vCPUs (Intel Xeon).", "The learned potential PET-OMat, finite-difference Hessian to precondition DFT's relaxation, 2 runs (56 atoms): 14 to 27 s each on 4 vCPUs.", "VASP, BEEF-vdW relaxation, 2 runs (56 atoms): 71 min (12 k-points, 3 steps) and 1.7 h (4 k-points, 9 steps) on 32 vCPUs.", "VASP, BEEF-vdW single point with band energies (56 atoms, 6 k-points, bands at 106 k-points): 6.4 h on 32 vCPUs (Intel Xeon).", "Together these used 309 vCPU-hours."]}}